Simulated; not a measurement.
{"formula": "Cu3Sn", "space_group": "Pm-3m", "property": "relaxed structure and formation energy", "method": {"name": "r²SCAN", "program": "dft", "known_error": "On alloys and other crystals with few anions or none in our tests, it missed measured formation enthalpies by 0.05 eV per atom and volumes by 1.5% on average. Its competing phases and elements may have used any of our builds. Put on one zero, their energies agreed within 0.13 meV per atom in nine of ten, but about one magnetic run in fifty ended in another state."}, "notes": ["A learned potential took the relaxation's first steps, and DFT finished it. No distortion of lower symmetry was looked for, except any that an order of spins or orbitals brings, so the crystal may be unstable against one.", "The values with spin–orbit coupling rest on a further run, with no atom moved. All the others leave it out.", "The hull is built from a list of measured and predicted phases of these elements, in the same method. Most of those were relaxed by a learned potential and then loosely by DFT, which in a few left the potential's cell as it was.", "In our tests the cohesive energies of 22 transition metals missed by 0.4 eV per atom on average, and a compound carries its elements' errors in proportion.", "The states at the Fermi level are averaged over about 0.1 eV.", "The formation energy is relative to fcc Cu and grey Sn.", "r²SCAN puts grey tin, the reference for Sn, about 0.1 eV per atom too far below white tin, the metal (against the real difference in Mehl et al., arXiv:2010.07168). So a metal's formation energy can be about 0.1 eV too high for each Sn atom, as our fit to measured intermetallics also finds, with a wide scatter. That changes its energy above the hull only where elemental Sn is a competing phase."], "structure": {"cell": {"a": 3.829}, "sites": [["Cu", "3c", 0, 0.5, 0.5], ["Sn", "1a", 0, 0, 0]], "relaxed_in": "r²SCAN", "before_relaxation": {"source": "a calculated one from the Alexandria database", "space_group": "Pm-3m", "cell": {"a": 3.883}, "sites": [["Cu", "3c", 0, 0.5, 0.5], ["Sn", "1a", 0, 0, 0]]}}, "values": {"formation_energy_eV_per_atom": 0.074, "energy_above_hull_meV_per_atom": 74, "cohesive_energy_eV_per_atom": 3.66, "band_gap_eV": 0.0, "states_at_fermi_level_per_eV_per_atom": 0.27, "unenhanced_sommerfeld_coefficient_mJ_per_K2_per_mol_of_atoms": 0.64, "density_g_per_cm3": 9.15, "volume_Å3_per_atom": 14.03, "magnetic_order": "none", "formation_energy_with_spin_orbit_eV_per_atom": 0.075, "band_gap_with_spin_orbit_eV": 0.0, "states_at_fermi_level_with_spin_orbit_per_eV_per_atom": 0.27, "dimensions_of_bonding": 3, "is_polar": false, "nearest_neighbours_Å": {"Cu–Cu": 2.71, "Cu–Sn": 2.71}, "neighbours": {"Cu": "8 Cu at 2.71 Å and 4 Sn at 2.71 Å [cuboctahedron]", "Sn": "12 Cu at 2.71 Å [cuboctahedron]"}, "shortest_distances_of_other_pairs_Å": {"Sn–Sn": 3.83}, "lowest_mixture_of_other_formulas": [{"formula": "Cu", "share_of_atoms": 0.75}, {"formula": "Sn", "share_of_atoms": 0.25}], "energy_above_that_mixture_meV_per_atom": 74}, "measured": ["Measured on Cu3Sn (phase not stated): band gap 0 eV (a metal, no gap).", "Measured on Cu3Sn (Cmcm): band gap 0 eV (metallic, no gap).", "Measured on Cu3Sn (phase not stated): density 8.9 g/cm³ (298 K).", "Measured on Cu3Sn (ε): formation enthalpy -30 kJ/mol.", "Measured on Cu3Sn (phase not stated): formation enthalpy -30.1 kJ/mol.", "Measured on Cu3Sn (Cmcm): volume 14.27 Å³/atom (293 K, diffraction).", "Measured on Cu3Sn (Cmcm): volume 14.29 Å³/atom (293 K, diffraction)."], "notes_on_the_results": {"notes": ["Another structure of this formula, one from the Materials Project in space group P6_3/mmc, lies 47 meV per atom below the crystal. That structure has a formation energy of 0.026 eV per atom and 14.0 Å³ per atom, and is listed with 8 atoms in its primitive cell. On its own mesh of k-points, that structure's gap is zero in r²SCAN. The Materials Project or the COD lists a sample in that space group.", "No lower state came from starting with parallel spins."]}, "run_times": {"relaxation_and_ground_state": ["The learned potential PET-MAD, first guess at the structure, which DFT may not use (4 atoms): 12 s on 4 vCPUs (Intel Xeon).", "r²SCAN single point, 4 runs (4 atoms): from 4 s to 6 s (both of those: 9×9×9 k-mesh, spin-polarised, light settings) on 4 vCPUs (AMD EPYC), summing to 20 s.", "r²SCAN relaxation, 2 runs (4 atoms): 10 s (686 k-points, 5 steps) and 14 s (3,456 k-points, 4 steps) on 4 vCPUs (AMD EPYC).", "r²SCAN single point with band energies (4 atoms, 864 k-points, bands at 140 k-points): 7 s on 4 vCPUs (AMD EPYC).", "r²SCAN single point with density of states (4 atoms, 2,916 k-points): 9 s on 4 vCPUs (AMD EPYC).", "r²SCAN+SOC single point with density of states (4 atoms, 2,916 k-points): 12 s on 16 vCPUs (AMD EPYC).", "Together these used 8.0 vCPU-minutes."]}}